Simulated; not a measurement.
{"formula": "LiOH·H2O", "space_group": "C2/m", "property": "Bader charges", "method": {"name": "r²SCAN+rVV10, with Bader's analysis of the density", "program": "our DFT code", "known_error": "In our tests on over 100 crystals, our DFT code's and VASP's mean charges of an element differed by 0.01 e in the median, and by about 0.3 e at most, in perchlorates, where our DFT code's match a calculation with all the electrons."}, "notes": ["Sites are numbered by element in the order of the structure's list, and are given only where an element's atoms differ by 0.05 e or more.", "A Bader charge is not an oxidation state: in a salt it's usually smaller, and in an alloy it also counts how the atoms share the space.", "Our own script averages the atoms' charges, and gives any maximum of the density on a bond between two like atoms of a non-metal or metalloid to those atoms.", "The remaining notes are on the crystal's structure and ground state.", "The gap in r²SCAN+rVV10 is typically 20 to 30% too narrow, by our tests."], "caution": "The crystal's structure or ground state is in some doubt; see the notes after the results.", "structure": {"cell": {"a": 7.25, "b": 8.208, "c": 3.127, "beta": 109.18}, "sites": [["Li", "4g", 0, 0.1524, 0], ["O", "4h", 0, 0.2934, 0.5], ["O", "4i", 0.2158, 0, 0.0976], ["H", "4i", 0.2396, 0, 0.8108], ["H", "8j", 0.1127, 0.3686, 0.6457]], "relaxed_in": "r²SCAN+rVV10", "starting_structure": "a measured one from the Crystallography Open Database"}, "values": {"mean_charges_e": {"Li": 0.89, "O": -1.36, "H": 0.61}, "charges_of_unlike_sites_e": {"H1": 0.56, "H2": 0.63}, "mean_basin_volumes_Å3": {"Li": 3.0, "O": 17.7, "H": 1.8}}, "ground_state": {"method": "r²SCAN+rVV10", "program": "our DFT code", "energy_above_hull_meV_per_atom": 0, "magnetic_order": "none"}, "notes_on_the_results": {"notes": ["The remaining notes are on the crystal's structure and ground state.", "Learned potentials relaxed some other structures of this formula and put them higher, and DFT didn't calculate them, so one may still be lower."]}, "run_times": {"this_property": ["Our DFT code, r²SCAN+rVV10 single point with Bader charges (12 atoms, 432 k-points): 4 s on 16 vCPUs (Intel Xeon)."]}}